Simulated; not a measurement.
{"formula": "Sn2P2Se6", "space_group": "P2_1/c", "property": "an insulator's optical gap, which is its quasiparticle gap less the exciton's binding", "method": {"name": "G₀W₀ with the Wannier–Mott model, starting from the crystal as relaxed in r²SCAN+rVV10", "program": "dft", "as_run": ["Optical gap by G₀W₀, with the Wannier–Mott model in place of the Bethe–Salpeter equation, in the DFT code, from r²SCAN's states on its structure from r²SCAN+rVV10. Spin–orbit coupling, phonons and the ions' screening are left out."], "by_quantity": ["optical gap: G₀W₀ and the Wannier–Mott model, for the lowest exciton, which may be dark or indirect; estimated for the indirect exciton, with the direct one at 2.08 eV, and with the binding by the Wannier–Mott model"], "in_general": "The lowest singlet exciton's binding energy is taken off G₀W₀'s gap from r²SCAN, which copper can make 1 eV too low. Spin–orbit coupling, phonons and the ions' screening are left out. The result missed 45 measured optical gaps above 3 eV by 0.4 eV on average, against HSE06's 0.8. It was 0.3 eV too high in d⁰ and f⁰ oxides under 5 eV, probably partly because our basis is incomplete, and averaged 0.3 too low above 5 eV. The DFT code calculates the quasiparticle levels and solves the equation. Our own scripts extrapolate both in k-points and basis, subtract the binding from the gap, and use the Wannier–Mott formula for an exciton that is too wide.", "caveats": ["No parameter was fitted to measurement, but r²SCAN is G₀W₀'s usual start here because it came nearest to measured gaps in tests, which may have included this crystal."]}, "notes": ["Optical gap by G₀W₀, with the Wannier–Mott model in place of the Bethe–Salpeter equation, in the DFT code, from r²SCAN's states on its structure from r²SCAN+rVV10. Spin–orbit coupling, phonons and the ions' screening are left out."], "values": {"optical_gap_by_G₀W₀_and_the_Wannier–Mott_model_in_eV": "1.94 (estimated for the indirect exciton, with the direct one at 2.08 eV, and with the binding by the Wannier–Mott model)", "energy_of_the_lowest_direct_exciton_by_G₀W₀_and_the_Wannier–Mott_model_in_eV": 2.08, "excess_of_the_least_direct_gap_over_the_band_gap_by_G₀W₀_before_the_exciton_in_eV": 0.14, "binding_energy_of_the_exciton_that_the_optical_gap_counts_in_eV": "0.04 (by the Wannier–Mott model)", "band_gap_by_G₀W₀_before_the_exciton_in_eV": 1.98, "is_found_to_have_a_dark_or_weak_lowest_exciton_with_no_bright_line_within_0.4_eV_(counted_as_no_if_its_brightness_isn't_calculated)": false}, "structure": {"cell": {"a": 6.852, "b": 7.673, "c": 11.909, "beta": 124.36}, "sites": [["Sn", "4e", 0.2482, 0.128, 0.2891], ["P", "4e", 0.1224, 0.6062, 0.0673], ["Se", "4e", 0.1048, 0.1881, 0.9412], ["Se", "4e", 0.2912, 0.6985, 0.9646], ["Se", "4e", 0.3783, 0.0065, 0.7669]], "relaxed_in": "r²SCAN+rVV10", "starting_structure": "a measured one from the Crystallography Open Database"}, "notes_on_the_results": {"notes": ["Band gap by G₀W₀: 1.98 eV, indirect, from a point near k = (0, 0.3, 0) to a point near k = (0.42, 0.03, −0.76). The least direct gap is 2.12 eV, at a point near k = (0.43, 0.02, −0.7). Here k is in the reciprocal axes of the conventional cell.", "The bands' curvature at r²SCAN's least direct gap suggests an exciton with a radius of 18 Å, too wide for the equation's k-meshes, so the equation wasn't tried. The Wannier–Mott model stands in, with r²SCAN's masses and an electronic permittivity of 9.99 by perturbation theory. It gives a binding energy of 0.04 eV. The exciton's brightness isn't calculated.", "Optical gap: 1.94 eV, with a numerical error of about 0.06 eV. That is an estimate of the indirect exciton's energy. Only the direct exciton is calculated, which lies at 2.08 eV, and the indirect one is taken to be bound as strongly. Light makes an indirect exciton only with a phonon, so absorption begins weakly.", "Spin–orbit coupling narrows r²SCAN's gap by 0.03 eV, which isn't included."], "on_the_method": {"caveats": ["The bands' curvature at r²SCAN's least direct gap suggests an exciton with a radius of 18 Å, too wide for the equation's k-meshes, so the equation wasn't tried. The Wannier–Mott model stands in, with r²SCAN's masses and an electronic permittivity of 9.99 by perturbation theory. It gives a binding energy of 0.04 eV.", "Optical gap: 1.94 eV, with a numerical error of about 0.06 eV. That is an estimate of the indirect exciton's energy."], "uncertainty_of_the_calculation": {"optical gap": "0.06 eV"}}}, "run_times": {"this_calculation": ["G₀W₀@r²SCAN quasiparticle energies with their ground state, 3 runs (20 atoms): from 54 s (2 k-points, 1,308 bands, 100 eV screening cutoff) to 88 s (4 k-points, 1,308 bands, 100 eV screening cutoff) on 4 vCPUs (AMD EPYC), summing to 3.7 min.", "G₀W₀@r²SCAN quasiparticle energies with their ground state, 2 runs (20 atoms): 49 s (16 k-points, 1,308 bands, 100 eV screening cutoff) and 2.5 min (2 k-points, 5,070 bands, 260 eV screening cutoff) on 60 vCPUs (AMD EPYC).", "G₀W₀@r²SCAN quasiparticle energies with their ground state (20 atoms, 2 k-points, 2,637 bands, 165 eV screening cutoff): 36 s on 16 vCPUs (AMD EPYC).", "r²SCAN+rVV10 single point with band energies (20 atoms, 24 k-points, bands at 2 k-points): 14 s on 4 vCPUs (AMD EPYC).", "r²SCAN single point (20 atoms, 24 k-points): 20 s on 4 vCPUs (AMD EPYC).", "r²SCAN single point (20 atoms, 72 k-points): 13 s on 16 vCPUs (AMD EPYC).", "r²SCAN single point with band energies, 5 runs (20 atoms): from 14 s (24 k-points, bands at 44 k-points) to 24 s (72 k-points, bands at 53 k-points) on 16 vCPUs, summing to 97 s.", "r²SCAN single point with band energies (20 atoms, 24 k-points, bands at 4 k-points): 14 s on 4 vCPUs (AMD EPYC).", "r²SCAN DFPT permittivity and Born charges with their ground state (20 atoms, 54 k-points, 432-point k-mesh for the field's response in a reduced basis): 11 min on 32 vCPUs (AMD EPYC).", "r²SCAN+SOC single point with band energies (20 atoms, 24 k-points, with a search for the band edges over many further k-points): 31 s on 16 vCPUs (AMD EPYC).", "Together these used 10 vCPU-hours."]}}